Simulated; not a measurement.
{"formula": "C10H15NO3", "space_group": "P2_1", "property": "effective masses", "method": {"name": "r²SCAN+rVV10 without spin–orbit coupling or phonons, as the bare bands' conductivity masses, averaged over each edge's carriers at 300 K", "program": "The DFT code and BoltzTraP2 26.3.1"}, "notes": ["A carrier's mass is the harmonic mean over directions.", "The distance to the next band is the least at one k-point, among the states within 0.1 eV of the edge.", "A density-of-states mass gives the effective density of states at 300 K, and can lie under the conductivity mass where a band isn't parabolic.", "Coordinates of k are in the reciprocal axes of the conventional cell.", "The remaining notes are on the crystal's structure and ground state.", "In a crystal of molecules, the gap in r²SCAN+rVV10 was typically 35 to 45% narrower than by G₀W₀ in our tests."], "values": {"electron_mass_mₑ": 4.6, "electron_masses_by_direction_mₑ": {"along c": 2.9, "along b": 5.5, "normal to the bc plane": 8.3}, "electron_density_of_states_mass_mₑ": 4.2, "effective_density_of_conduction_states_at_300_K_per_cm3": 2.2e+20, "conduction_bottom_at": "zone-boundary point k = (0, 0, 0.5)", "distance_to_the_next_conduction_band_eV": 0.0, "hole_mass_mₑ": 10, "hole_masses_by_direction_mₑ": {"at 15° from c": 7.4, "along b": 10, "at 15° from the normal to the bc plane": 16}, "hole_density_of_states_mass_mₑ": 6.7, "effective_density_of_valence_states_at_300_K_per_cm3": 4.3e+20, "valence_top_at": "Γ", "distance_to_the_next_valence_band_eV": 0.0}, "structure": {"cell": {"a": 5.176, "b": 10.088, "c": 8.447, "beta": 96.32}, "sites": [["C", "2a", 0.0077, 0.0004, 0.0621], ["C", "2a", 0.0536, 0.1686, 0.2796], ["C", "2a", 0.0613, 0.9187, 0.3406], ["C", "2a", 0.0814, -0.0032, 0.8908], ["C", "2a", 0.1218, 0.0595, 0.4028], ["C", "2a", 0.1364, 0.8931, 0.1728], ["C", "2a", 0.2922, 0.1784, 0.0401], ["C", "2a", 0.3013, 0.0984, 0.8892], ["C", "2a", 0.4087, 0.0468, 0.4682], ["C", "2a", 0.4268, 0.9034, 0.5275], ["H", "2a", 0.0058, 0.0775, 0.5017], ["H", "2a", 0.0858, 0.5253, 0.1927], ["H", "2a", 0.0611, 0.7956, 0.1331], ["H", "2a", 0.1461, 0.3959, 0.6631], ["H", "2a", 0.1539, 0.6916, 0.7265], ["H", "2a", 0.1411, 0.8979, 0.8587], ["H", "2a", 0.1614, 0.2593, 0.3107], ["H", "2a", 0.2024, 0.4971, 0.9328], ["H", "2a", 0.2809, 0.1647, 0.7864], ["H", "2a", 0.4005, 0.3532, 0.5068], ["H", "2a", 0.4281, 0.8953, 0.6567], ["H", "2a", 0.4545, 0.8484, 0.0772], ["H", "2a", 0.4678, 0.1184, 0.5621], ["H", "2a", 0.4925, 0.0519, 0.8925], ["H", "2a", 0.4696, 0.5618, 0.6278], ["O", "2a", 0.1988, 0.8345, 0.4556], ["O", "2a", 0.4096, 0.8954, 0.173], ["O", "2a", 0.4279, 0.2768, 0.0801], ["N", "2a", 0.1085, 0.1277, 0.1224]], "relaxed_in": "r²SCAN+rVV10", "starting_structure": "a measured one from the Crystallography Open Database"}, "ground_state": {"method": "r²SCAN+rVV10", "program": "dft", "energy_above_hull_meV_per_atom": 149, "magnetic_order": "none"}, "notes_on_the_results": {"notes": ["The remaining notes are on the crystal's structure and ground state.", "Its volume ends 6% smaller than in the measured structure from which it began. The calculation leaves out thermal and zero-point expansion."], "on_the_method": {"known_error": "We have no test on crystals of molecules or on bands as narrow as its electrons' and holes', whose masses depend strongly on the functional, and whose real carriers often hop as small polarons."}}, "run_times": {"this_property": ["r²SCAN+rVV10 single point with band energies, 5 runs (58 atoms, 24 k-points): from 19 s (bands at 44 k-points) to 1.9 min (bands at 320 k-points) on 16 vCPUs, summing to 5.1 min.", "BoltzTraP2, band interpolation and Boltzmann transport (58 atoms, 6 bands, 312 irreducible k-points): 5 s on 4 vCPUs (AMD EPYC).", "Together these used 81 vCPU-minutes."]}}